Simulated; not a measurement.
{"formula": "Mg5Pt6Sn", "space_group": "Cmmm", "property": "Mössbauer parameters", "of": {"nucleus": "119Sn"}, "method": {"name": "r²SCAN", "program": "dft", "known_error": "In our tests its isomer shifts missed 27 measured ones by 0.12 mm/s on average, and its splittings were typically a quarter off, and too large for tin(II)."}, "notes": ["The parameters are for atoms at rest. Velocities are for the γ ray of 23.87 keV. The splitting has the sign of eQVzz, for the excited level's tabulated quadrupole moment Q of −132 mb (Stone, IAEA, INDC(NDS)-0833, 2021).", "The isomer shift is against CaSnO₃ or SnO₂, from the density at the nucleus by a straight line that is fitted to the measured shifts of 27 sites. How well it ranks similar crystals hasn't been tested.", "Spin–orbit coupling is left out, which can move the gradients at and beside Pt and Sn. In our tests it moved some heavy elements' by next to nothing, and Bi's in Bi₂Se₃ by over half."], "caution": "Some of these results are doubtful; see the notes after them.", "values": {"sites": {"Sn": {"isomer_shift_mm_per_s": 1.34, "quadrupole_splitting_mm_per_s": -0.06}}}, "structure": {"cell": {"a": 4.186, "b": 12.546, "c": 7.25}, "sites": [["Mg", "2a", 0, 0, 0], ["Mg", "4i", 0, 0.3332, 0], ["Mg", "4j", 0, 0.3303, 0.5], ["Pt", "4l", 0, 0.5, 0.2483], ["Pt", "8n", 0, 0.1675, 0.2491], ["Sn", "2d", 0, 0, 0.5]], "relaxed_in": "r²SCAN", "starting_structure": "a calculated one from the Alexandria database"}, "ground_state": {"method": "r²SCAN", "program": "dft", "energy_above_hull_meV_per_atom": 23, "magnetic_order": "none"}, "notes_on_the_results": {"notes": ["At Sn, a coarser mesh of k-points changes the quadrupole splitting by 0.02 mm/s.", "So its gradient, in 10²¹ V/m², isn't given as a value: Vzz = +0.63 along a and η = 0.63.", "By Löwdin's projections, Sn's valence shell holds 1.49 s and 3.19 p electrons, of which the p orbital along the axis of Vzz holds 1.06 electrons, and the two across it 1.07 each on average. These counts move charge from anions to cations, so they compare only between sites with like neighbours, and to about 0.03 electron. In our tests an imbalance of under 0.2 electron followed the gradient poorly. In a few test crystals an s electron was worth about +3.6 mm/s of shift, and a p electron −0.4."]}, "run_times": {"this_property": ["r²SCAN single point with electric field gradients, 2 runs (12 atoms): 11 s (480 k-points) and 17 s (900 k-points) on 16 vCPUs (AMD EPYC).", "r²SCAN single point (12 atoms, 480 k-points): 15 s on 16 vCPUs (AMD EPYC).", "Together these used 11 vCPU-minutes."]}}